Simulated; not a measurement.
{"formula": "Mg2CdZn2Te5", "space_group": "I-4m2", "property": "relaxed structure and formation energy", "method": {"name": "r²SCAN+rVV10", "program": "dft", "known_error": "On compounds with a large volume per atom in our tests, it missed measured formation enthalpies by 0.06 eV per atom and volumes by 1.7% on average. Its competing phases and elements may have used one too. Put on one zero, their energies agreed within 0.13 meV per atom in nine of ten, but about one magnetic run in fifty ended in another state."}, "notes": ["A learned potential took the relaxation's first steps, and DFT finished it. No distortion of lower symmetry was looked for, except any that an order of spins or orbitals brings, so the crystal may be unstable against one.", "The values with spin–orbit coupling rest on a further run, with no atom moved. All the others leave it out.", "The hull is built from a list of measured and predicted phases of these elements, in the same method. Most of those were relaxed by a learned potential and then loosely by DFT, which in a few left the potential's cell as it was.", "A label such as Te1 counts that element's sites, in the structure's order.", "Our list of phases has no other structure of this formula, so none was compared.", "The gap in r²SCAN+rVV10 is typically 20 to 30% too narrow, by our tests.", "With spin–orbit coupling a gap in r²SCAN+rVV10 is usually too narrow, so it needn't be nearer the real one than the gap without."], "structure": {"cell": {"a": 4.446, "c": 31.845}, "sites": [["Mg", "4e", 0, 0, 0.1979], ["Cd", "2a", 0, 0, 0], ["Zn", "4e", 0, 0, 0.4005], ["Te", "2c", 0, 0.5, 0.25], ["Te", "4f", 0, 0.5, 0.0538], ["Te", "4f", 0, 0.5, 0.6456]], "relaxed_in": "r²SCAN+rVV10", "before_relaxation": {"source": "a calculated one, made by putting other elements into a structure from the Materials Project or the Crystallography Open Database and relaxing it with the learned potential PET-OMat", "space_group": "I-4m2", "cell": {"a": 4.519, "c": 32.162}, "sites": [["Mg", "4e", 0, 0, 0.1982], ["Cd", "2a", 0, 0, 0], ["Zn", "4e", 0, 0, 0.4001], ["Te", "2c", 0, 0.5, 0.25], ["Te", "4f", 0, 0.5, 0.054], ["Te", "4f", 0, 0.5, 0.6462]]}}, "values": {"formation_energy_eV_per_atom": -0.714, "energy_above_hull_meV_per_atom": 15, "cohesive_energy_eV_per_atom": 2.8, "band_gap_eV": 1.91, "gap_is_direct": true, "least_direct_gap_eV": 1.91, "density_g_per_cm3": 4.91, "volume_Å3_per_atom": 31.47, "magnetic_order": "none", "formation_energy_with_spin_orbit_eV_per_atom": -0.705, "band_gap_with_spin_orbit_eV": 1.65, "least_direct_gap_with_spin_orbit_eV": 1.65, "dimensions_of_bonding": 3, "is_polar": false, "nearest_neighbours_Å": {"Zn–Te": 2.66, "Mg–Te": 2.77, "Cd–Te": 2.81}, "neighbours": {"Mg": "4 Te (2 at 2.77 and 2 at 2.78 Å) [MgTe₄ tetrahedron]", "Cd": "4 Te at 2.81 Å [CdTe₄ tetrahedron, angles 105 to 112°]", "Zn": "4 Te at 2.66 Å [ZnTe₄ tetrahedron]", "Te1": "4 Mg at 2.77 Å", "Te2": "2 Zn at 2.66 Å and 2 Cd at 2.81 Å", "Te3": "2 Zn at 2.66 Å and 2 Mg at 2.78 Å"}, "lowest_mixture_of_other_formulas": [{"formula": "MgTe", "space_group": "P6_3mc", "share_of_atoms": 0.4, "formation_energy_eV_per_atom": -1.029, "structure_is_from": "the Materials Project"}, {"formula": "ZnTe", "space_group": "F-43m", "share_of_atoms": 0.4, "formation_energy_eV_per_atom": -0.534, "structure_is_from": "the Materials Project"}, {"formula": "CdTe", "space_group": "F-43m", "share_of_atoms": 0.2, "formation_energy_eV_per_atom": -0.517, "structure_is_from": "the Materials Project"}], "energy_above_that_mixture_meV_per_atom": 15}, "notes_on_the_results": {"notes": ["Through its 4 Te, Mg shares corners with 8 Mg (Mg–Te–Mg 106 to 111°) and 4 Zn. Through its 4 Te, Cd shares corners with 4 Cd (Cd–Te–Cd 105°) and 8 Zn. Through its 4 Te, Zn shares corners with 4 Mg, 4 Cd and 4 Zn (Zn–Te–Zn 113 to 114°).", "The formation energy is relative to hcp Mg, hcp Cd, hcp Zn and trigonal Te.", "No moments survive from a start with parallel spins.", "The band gap is direct, at Γ."]}, "run_times": {"relaxation_and_ground_state": ["r²SCAN+rVV10 single point, 3 runs (10 atoms): from 7 s (25 k-points) to 15 s (144 k-points) on 4 vCPUs (AMD EPYC), summing to 35 s.", "r²SCAN+rVV10 relaxation (10 atoms, 25 k-points, 4 steps): 10 s on 4 vCPUs (AMD EPYC).", "r²SCAN+rVV10 single point with band energies (10 atoms, 25 k-points, bands at 49 k-points): 11 s on 16 vCPUs (AMD EPYC).", "r²SCAN+rVV10 single point with band energies, 3 runs (10 atoms, 25 k-points): from 9 s to 9 s (both of those: bands at 4 k-points) on 4 vCPUs (AMD EPYC), summing to 27 s.", "r²SCAN+rVV10+SOC single point with band energies, 2 runs (10 atoms, 25 k-points): 13 s (bands at 8 k-points) and 17 s (with a search for the band edges over many further k-points) on 16 vCPUs (AMD EPYC).", "Together these used 16 vCPU-minutes."]}}